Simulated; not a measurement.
{"formula": "HgTe", "space_group": "P3_221", "property": "Raman spectrum", "method": {"name": "harmonic modes at Γ, from force constants by displacements in r²SCAN+rVV10, and Born charges and Raman tensors by perturbation theory in r²SCAN, with Placzek's formula for a powder's areas at 532 nm and 300 K, off resonance", "program": "The DFT code, with our own scripts for the modes, their symmetries and their areas", "known_error": "In our tests on 40 insulators, half of 110 measured Raman lines were met within 1.4%, and nine in ten within 7%; the line of largest area was the one that is measured strongest in 8 of 10 crystals (whose spectra we took from memory), and no efficiency was set against a measured one."}, "notes": ["Strongest means of largest area. Widths aren't calculated, and a narrow line may stand taller.", "Only a few kinds of bond are examined in naming a mode's motion, so it may also stretch others.", "Polar modes are given at their transverse frequencies, with only the Raman area that is scattered within about 15 cm⁻¹ of those. Their longitudinal and oblique waves scatter at other frequencies, and are left out of the lines, the total and the shares.", "The values leave out spin–orbit coupling.", "The remaining notes are on the crystal's structure and ground state.", "Without spin–orbit coupling, a narrow gap in r²SCAN+rVV10 of a compound of Sb, Te, Hg or Tl can be too wide as well as too narrow."], "caution": "Some of these results are doubtful; see the notes after them.", "values": {"lines_allowed_by_symmetry": 7, "strongest_line_cm-1": 103, "strongest_line_percent_of_area": 65, "strongest_line_efficiency_1e-9_per_cm_per_sr": 91000, "total_efficiency_1e-9_per_cm_per_sr": 140000, "lines": [{"frequency_cm-1": 31, "symmetry": "A1", "area_percent_of_strongest": null, "kinetic_energy_and_motion": "Hg 99%"}, {"frequency_cm-1": 32, "symmetry": "E", "area_percent_of_strongest": null, "kinetic_energy_and_motion": "Hg 88%"}, {"frequency_cm-1": 58, "symmetry": "E", "area_percent_of_strongest": 2, "kinetic_energy_and_motion": "Hg 85%, Te 15%"}, {"frequency_cm-1": 69, "symmetry": "E", "area_percent_of_strongest": 1, "kinetic_energy_and_motion": "Te 90%; stretches Hg–Te"}, {"frequency_cm-1": 103, "symmetry": "A1", "area_percent_of_strongest": 100, "kinetic_energy_and_motion": "Te 99%"}, {"frequency_cm-1": 121, "symmetry": "E", "area_percent_of_strongest": 41, "kinetic_energy_and_motion": "Te 94%"}, {"frequency_cm-1": 165, "symmetry": "E", "area_percent_of_strongest": 9, "kinetic_energy_and_motion": "Hg 51%, Te 49%; stretches Hg–Te"}], "optical_modes_by_where_symmetry_allows_them": {"Raman": "2A1", "infrared": "3A2", "Raman and infrared": "5E"}, "mean_electronic_permittivity": 14.58}, "measured": ["Measured on HgTe (zincblende, F-43m): electronic permittivity 15 (300 K).", "Measured on HgTe (F-43m): electronic permittivity 14 (reststrahlen reflectivity)."], "structure": {"cell": {"a": 4.558, "c": 10.284}, "sites": [["Hg", "3a", 0.3374, 0, "2/3"], ["Te", "3b", 0.4695, 0, "1/6"]], "relaxed_in": "r²SCAN+rVV10", "starting_structure": "a calculated one from the Materials Project"}, "ground_state": {"method": "r²SCAN+rVV10", "program": "dft", "energy_above_hull_meV_per_atom": 9, "magnetic_order": "none"}, "notes_on_the_results": {"notes": ["Its lines under 50 cm⁻¹ aren't counted among the strongest, in the shares or in the efficiencies. They lie close to the laser's own line, and their areas go nearly as the inverse square of an unsure frequency. As calculated, and in percent of the strongest line above 50 cm⁻¹, those areas are 66 at 31 and 9 at 32 cm⁻¹.", "In the vibration at 103 cm⁻¹, with the largest move of an atom taken as 0.1 Å, the first-order changes of length include −0.02 to +0.06 Å for Hg–Te (2.73 to 3.19 Å long, and changing most at 2.73).", "With a least direct gap of only 0.89 eV in r²SCAN+rVV10, the Raman strengths are rough, and in our test a gap of 1.2 eV gave ZnO the wrong strongest line. They grow fast as a gap narrows, so any error in the gap shows in them, and a laser of 2.33 eV that is near the real gap, or above it, gives other strengths, by resonance.", "A separate calculation of its harmonic spectrum, by frozen waves, found no imaginary mode at its own wavevectors.", "The remaining notes are on the crystal's structure and ground state.", "The crystal lies 9 meV per atom above another structure of this formula, a measured one (COD 1537778) in space group F-43m."]}, "run_times": {"this_property": ["r²SCAN+rVV10 finite-difference Γ-point phonons with their ground state (6 atoms, 144 k-points): 2.0 min on 4 vCPUs (Intel Xeon 6975P-C).", "r²SCAN DFPT permittivity and Born charges with their ground state (6 atoms, 144 k-points, 576-point k-mesh for the density and further k-points of its own for the field's response): 2.8 min on 4 vCPUs (Intel Xeon Gold 6455B).", "r²SCAN DFPT Raman tensors and χ⁽²⁾ with their ground state (6 atoms, 75 k-points, 324-point k-mesh for the density and further k-points of its own for the field's response): 10 min on 16 vCPUs (AMD EPYC).", "Together these used 3.1 vCPU-hours."]}}